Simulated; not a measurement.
{"formula": "Au2SbS2", "space_group": "C2/m", "property": "orbital make-up of the electronic states", "method": {"name": "r²SCAN+rVV10, with Löwdin's projections of the states", "program": "our DFT code", "known_error": "In our tests on 61 crystals, our DFT code and VASP agreed within 0.05 eV on a centre and 1 point on a share nine times in ten, but another choice of orbitals often changes a share by 10 to 60% of itself, and typically moves a centre by 0.1 eV, or by 0.3 for an early metal's d and 0.7 for a metal's p."}, "notes": ["Our DFT code projects the states on free atoms' orbitals, made orthogonal by Löwdin's method, and our own script averages over energy, so counts and shares are approximate.", "A shell's centre is the mean energy of the middle 80% of its filled states, over all its element's atoms, and its marks are the means around their 10% and 90% points. Its count includes its share of the bonds, so a formally empty shell has one too.", "Energies are from the valence-band top, and states are counted down to −12 eV, or −17 for Sb 5s, Sb 5p and S 3p. A shell may have gaps between its marks, so its centre is a mean and needn't be a level. Weight in a distant band can pull a mark far out, and the centre too.", "The shares of the highest filled and the lowest empty state are means over any states that are degenerate with them. Those within 0.3 eV can differ, since a flatter band nearby can outweigh that state.", "The rest of the states lies in shells that aren't named, such as most elements' outer s, or in no orbital, as between the atoms. Most metals' empty p shells aren't projected on, so their neighbours' counts and shares take in part of that weight.", "These states are calculated without spin–orbit coupling, which would split Au 5d and Sb 5p.", "The remaining notes are on the crystal's structure and ground state.", "Without spin–orbit coupling, a narrow gap in r²SCAN+rVV10 of a compound of Sb, Te, Hg or Tl can be too wide as well as too narrow."], "values": {"filled_shells": {"Au 5d": {"electrons_per_atom": 9.5, "centre_eV": -3.36, "lower_mark_eV": -5.2, "upper_mark_eV": -1.7}, "Sb 5s": {"electrons_per_atom": 1.8, "centre_eV": -8.36, "lower_mark_eV": -12.4, "upper_mark_eV": -2.2}, "Sb 5p": {"electrons_per_atom": 2.7, "centre_eV": -3.42, "lower_mark_eV": null, "upper_mark_eV": -0.7}, "S 3p": {"electrons_per_atom": 4.6, "centre_eV": -3.44, "lower_mark_eV": -6.5, "upper_mark_eV": -0.9}}, "shares_within_0.3_eV_of_the_valence_band_top_percent": {"S 3p": 37, "Au 5d": 33, "Sb 5p": 11, "Sb 5s": 1, "the rest": 17}, "shares_within_0.3_eV_of_the_conduction_band_bottom_percent": {"Sb 5p": 61, "S 3p": 11, "Au 5d": 10, "Sb 5s": 3, "the rest": 15}, "shares_of_the_highest_filled_state_percent": {"S 3p": 59, "Sb 5p": 25, "Au 5d": 13, "Sb 5s": 1, "the rest": 3}, "shares_of_the_lowest_empty_state_percent": {"Sb 5p": 60, "Au 5d": 10, "S 3p": 10, "Sb 5s": 3, "the rest": 16}}, "structure": {"cell": {"a": 6.506, "b": 14.528, "c": 5.139, "beta": 94.18}, "sites": [["Au", "4e", 0.25, 0.25, 0], ["Au", "4h", 0, 0.1323, 0.5], ["Sb", "4i", 0.2101, 0, 0.9407], ["S", "8j", 0.2046, 0.3746, 0.7256]], "relaxed_in": "r²SCAN+rVV10", "starting_structure": "a calculated one, made by putting other elements into a structure from the Materials Project or the Crystallography Open Database and relaxing it with the learned potential PET-OMat"}, "ground_state": {"method": "r²SCAN+rVV10", "program": "our DFT code", "energy_above_hull_meV_per_atom": 34, "magnetic_order": "none"}, "notes_on_the_results": {"notes": ["Part of Sb 5p lies far down, among the s bands, which pull its lower mark down to −9.4 eV, so that isn't given as a value."]}, "run_times": {"this_property": ["Our DFT code, r²SCAN+rVV10 single point with density of states (10 atoms, 150 k-points, 1,100-point k-mesh for the density of states): 33 s on 16 vCPUs (AMD EPYC)."]}}